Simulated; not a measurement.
{"formula": "Li3HTe", "space_group": "Pm-3m", "property": "spin–orbit splittings at the band edges", "method": {"name": "r²SCAN with spin–orbit coupling", "program": "dft", "known_error": "In our tests on 11 semiconductors with no atom heavier than tellurium, r²SCAN's split-off energies were typically 5% under the measured ones (in Carrier and Wei, arXiv:cond-mat/0403409), while its gaps are usually too narrow, and its spin splittings have had only one test against measurement (Sakano et al., arXiv:1205.3005)."}, "notes": ["The bands, and so the gap, were made self-consistent with spin–orbit coupling, with no atom moved.", "The crystal has an inversion, which with time reversal keeps every level twofold, so no band's spins are split.", "The remaining notes are on the crystal's structure and ground state.", "The gap in r²SCAN is typically 20 to 30% too narrow, by our tests."], "values": {"r²SCAN_gap_without_the_coupling_eV": 3.42, "r²SCAN_gap_with_the_coupling_eV": 3.41, "valence_top_at": "M", "conduction_bottom_at": "R", "valence_spin_splitting_meV": 0, "valence_spin_splitting_coefficient_α_eV_Å": 0, "conduction_split_off_energy_eV": 0.018, "conduction_spin_splitting_meV": 0, "conduction_spin_splitting_coefficient_α_eV_Å": 0}, "structure": {"cell": {"a": 4.196}, "sites": [["Li", "3c", 0, 0.5, 0.5], ["H", "1b", 0.5, 0.5, 0.5], ["Te", "1a", 0, 0, 0]], "relaxed_in": "r²SCAN", "starting_structure": "a calculated one from the Alexandria database"}, "ground_state": {"method": "r²SCAN", "program": "dft", "energy_above_hull_meV_per_atom": 29, "magnetic_order": "none"}, "notes_on_the_results": {"notes": ["Without the coupling, the conduction edge at R is a threefold level. With it, the edge there is fourfold, counting spins, and a twofold level lies 18 meV higher, which is the split-off energy.", "Without the coupling, the valence edge isn't a threefold level that lies clear of the other bands, so it gets no split-off energy."]}, "run_times": {"this_property": ["r²SCAN+SOC single point with band energies (5 atoms, 128 k-points, with a search for the band edges over many further k-points): 5 s on 16 vCPUs (AMD EPYC)."]}}